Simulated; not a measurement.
{"formula": "Bi2Mo3O12", "space_group": "P2_1/c", "property": "point defect", "of": {"defect": "interstitial Bi"}, "method": {"name": "r²SCAN supercell at one k-point, searched from several starting structures in PBEsol, relaxed in VASP, given its energies by single points in our DFT code, corrected for its size, and set against HSE06's band edges", "program": "VASP 6.6.1 for the supercells' structures, with our DFT code for their energies, our DFT code for the band edges and the permittivity, our DFT code for the search for higher spins, and pydefect 0.10.1 for the correction", "known_error": "This sort of defect wasn't checked systematically, but donors' levels deeper than 0.1 eV were 0.4 eV from measured ones on average, and anion vacancies' 0.6 eV; formation energies were 0.5 eV off for Schottky and Frenkel pairs, nearly all in halides, and a like calculation of neutral oxygen vacancies was 0.8 eV off. All those tests but the oxygen vacancies' had VASP's energies for the supercells, and not our DFT code's. For those energies the cells weren't relaxed again in our DFT code, which would usually change the energies only slightly. A capture's relaxation and emission peak are more sensitive to that."}, "notes": ["Charges from +3 to +1 were calculated, in a supercell of 136 atoms whose images lie 12.0 Å apart. There, at one mean-value k-point, away from Γ, VASP relaxed twelve defect structures with PBEsol, and then, with r²SCAN, the best at each charge that the defect held. A relaxation stops, often at its first step in the second functional, once it is predicted to gain under 4 meV more in the first or 8 meV in the second, and that gain is counted. One that runs out of steps may have up to 50 meV left. The size correction (after Kumagai and Oba) uses a static permittivity of 18 to 37 by axis.", "The remaining notes are on the crystal's structure and ground state.", "With spin–orbit coupling a gap in r²SCAN is usually too narrow, so it needn't be nearer the real one than the gap without."], "caution": "Some of these results are doubtful; see the notes after them.", "values": {"host_band_gap_eV": 3.68, "stable_charges": [3, 2, 1, 0], "further_charges_may_be_stable": true, "transition_levels": [{"charges": "+3/+2", "above_valence_band_eV": 2.71, "below_conduction_band_eV": 0.98}, {"charges": "+2/+1", "above_valence_band_eV": 2.9, "below_conduction_band_eV": 0.78}, {"charges": "+1/0", "above_valence_band_eV": null, "below_conduction_band_eV": null}], "formation_energy_with_fermi_level_at_valence_band_top_eV": {"+3": -6.18, "+2": -3.48, "+1": -0.58, "0": null}, "formation_energy_with_fermi_level_in_mid_gap_eV": -0.66, "growth_for_these_energies": {"favours_the_defect": "most", "chemical_potentials_from_elements_at_0_K_eV": {"Bi": -1.36}, "in_equilibrium_with": ["solid Bi₂Mo₂O₉ from the Materials Project", "solid Mo₄O₁₁ from OQMD"]}, "opposite_growth": {"chemical_potentials_from_elements_at_0_K_eV": {"Bi": -2.17}, "in_equilibrium_with": ["O₂ gas at 1000 K and 1 bar", "solid MoO₃ from the Materials Project"], "adds_to_formation_energy_eV": 0.8}, "unpaired_electrons": {"+3": 0, "+2": 1, "+1": 2}, "capture_of_a_carrier": {"charge_before": 2, "captures": "hole", "zero_phonon_line_eV": 2.71, "relaxation_energy_eV": 0.84, "mean_phonon_energy_meV": 77, "huang_rhys_factor": null, "classical_barrier_to_nonradiative_capture_eV": null, "emission_peak_if_radiative_eV": 1.87, "emission_width_at_300_K_eV": 0.63}}, "structure": {"cell": {"a": 7.709, "b": 11.463, "c": 11.951, "beta": 114.61}, "sites": [["Bi", "4e", 0.09, 0.1294, 0.4181], ["Bi", "4e", 0.2634, 0.6329, 0.7562], ["Mo", "4e", 0.0435, 0.6139, 0.4191], ["Mo", "4e", 0.2601, 0.1321, 0.8006], ["Mo", "4e", 0.4241, 0.6501, 0.1073], ["O", "4e", 0.0444, 0.2087, 0.8007], ["O", "4e", 0.0606, 0.0542, 0.2394], ["O", "4e", 0.1276, 0.2108, 0.0783], ["O", "4e", 0.1345, 0.5493, 0.5777], ["O", "4e", 0.1564, 0.0584, 0.6603], ["O", "4e", 0.2219, 0.6962, 0.1489], ["O", "4e", 0.2319, 0.7043, 0.4328], ["O", "4e", 0.2962, 0.5606, 0.9791], ["O", "4e", 0.3035, 0.0289, 0.9111], ["O", "4e", 0.3754, 0.2069, 0.4284], ["O", "4e", 0.4568, 0.0503, 0.2799], ["O", "4e", 0.4881, 0.185, 0.7973]], "relaxed_in": "r²SCAN", "starting_structure": "a calculated one from the Materials Project"}, "ground_state": {"method": "r²SCAN", "program": "our DFT code", "energy_above_hull_meV_per_atom": 0, "magnetic_order": "none"}, "notes_on_the_results": {"notes": ["Aligned by the mean electrostatic potential, HSE06's valence-band top lies 0.47 eV below r²SCAN's, and its conduction-band bottom 0.30 eV above r²SCAN's, whose gap is 2.91 eV with the supercell's settings. These values leave out spin–orbit coupling, which narrows the ground state's gap by 0.17 eV. Unless it is said below, a deep level stays put while those edges move, so its depth changes by that edge's shift.", "The formation energies and levels are from single points in our DFT code with r²SCAN, at the same k-point, on the structures that VASP relaxed: the perfect cell's and the defect's at charges of +3, +2 and +1. The elements' energies are our DFT code's too, as the chemical potentials are. The structures, the spins, the orbitals that decide which states count, the band masses and the relaxation that follows a capture are VASP's. So are r²SCAN's own gap and band edges above.", "The level (+1/0) isn't given: a further electron may well be held like the one before it, but this method can't show how deeply. It isn't known whether the defect can turn negative.", "At a charge of +3, it has 7 O at 2.26 to 2.66 Å. At a charge of +2, with one unpaired electron and 72% of the atoms' spin on one Mo, it has 7 O at 2.20 to 2.67 Å. At a charge of +1, with two unpaired electrons and 75% of the atoms' spin on two Mo, it has 4 O at 2.19 to 2.33 Å.", "From its element at 0 K, whatever else that would form, it costs 1.36 eV less.", "Where a closed shell's last filled and first empty orbitals lay close in energy and were at least partly localised, our DFT code relaxed it in r²SCAN both without spin and as a triplet. For the charge of +1, where they lay 0.22 eV apart, the triplet was then relaxed in VASP too, and there it lies 0.36 eV lower than the closed shell, and so takes its place. No state with opposed spins and no net moment was sought.", "At a charge of +2 the defect can capture a hole from the valence-band top, which frees 2.71 eV. The atoms then move, by 2.9 amu^½ Å in mass-weighted distance, and give 0.84 eV to phonons, so the emission peaks at 1.87 eV. Of that relaxation, 0.27 eV is the correction for the cell's size, mostly for the ions' polarisation beyond it. The motion and its forces are only those within the cell. By the forces that set off that motion, the phonons' mean energy is 77 meV. That makes the band 0.60 eV wide at half its height in the cold, and 0.63 eV at 300 K. The classical barrier to capture and the Huang–Rhys factor are too sensitive to the small forces that were left on the initial structure to be given. Any error in HSE06's gap passes into these energies. Stiff modes rule the phonons' mean energy, so a Huang–Rhys factor made from it would be a lower bound. In our tests in GaN, this method's emission peaks were 0.15 to 0.9 eV too low.", "The search stops at a charge of +3, though the defect has more electrons to lose. So a level may be missing, and the formation energy too high where the Fermi level is low.", "These numbers aren't settled, and are only for information. With the Fermi level at the valence-band top, the formation energy came out at 3.04 eV or less at a charge of 0. A bound isn't a run's energy, but that of the next charge with a weakly bound carrier added.", "O₂ is taken as no richer than at 1000 K and 1 bar, and all else is at 0 K. With the Fermi level less than 2.06 eV above the valence-band top its energy is below zero, so it would form until it had pushed the Fermi level back.", "The charge +2 is stable by only 0.10 eV, which is within this method's error, so it may not be stable at all. Each charge's spin was chosen in PBEsol, unless a triplet was run as above, and at a k-point that splits degenerate levels, so a higher one may be the true one. Only its likeliest places were calculated, so a lower one may have been missed. Only the nearest neighbours are listed, so longer bonds may be left out. In such a compound of Bi and Mo, HSE06's gap may be too wide as well as too narrow, and the levels' depths err with it. The edges' error also passes into the formation energies of charged states, and of those with a shallow or localised carrier.", "Another form of this crystal is 1 meV per atom lower, so this one may be unstable to a distortion that this supercell can't hold.", "The remaining notes are on the crystal's structure and ground state.", "The ground state's band edges weren't searched for again with spin–orbit coupling, so its gap with that may be too wide.", "Without spin–orbit coupling, a wide gap in r²SCAN of an oxide of Bi is typically within about 10% of the measured edge of absorption."]}, "run_times": {"this_property": ["Our DFT code, r²SCAN single point (68 atoms, 12 k-points): 19 s on 16 vCPUs (AMD EPYC).", "Our DFT code, r²SCAN single point, 4 runs (1 k-point): from 36 s (136 atoms) to 6.5 min (137 atoms, spin-polarised, charged cell) on 4 vCPUs (Intel Xeon), summing to 15 min.", "Our DFT code, HSE06 single point with band energies (68 atoms, 6 k-points, bands at 3 k-points): 7.0 min on 32 vCPUs (AMD EPYC).", "Our DFT code, r²SCAN single point with band energies (68 atoms, 24 k-points, bands at 4 k-points): 31 s on 16 vCPUs (AMD EPYC).", "Our DFT code, r²SCAN DFPT Γ-point phonons, permittivity and Born charges with their ground state (68 atoms, 20 k-points, further k-points of its own for the field's response): 13 min on 16 vCPUs (AMD EPYC).", "pydefect, finite-size charge corrections, 21 runs: 2 to 4 s each on 4 vCPUs (AMD EPYC), summing to 65 s.", "Our DFT code, r²SCAN relaxation of a supercell's atoms, to compare its spins (137 atoms, 1 k-point, 5 steps): 8.6 min on 4 vCPUs (Intel Xeon).", "Our DFT code, r²SCAN relaxation of a supercell's atoms, to compare its spins (137 atoms, 1 k-point, spin-polarised, 14 steps): 16 min on 16 vCPUs (Intel Xeon).", "Its runs, timed or not, include those on the perfect crystal, and any on an element, but not those behind its hull of competing phases."]}}